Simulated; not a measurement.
{"formula": "ZnMoO4", "space_group": "P-1", "property": "quasiparticle band gap", "method": {"name": "G₀W₀ from r²SCAN with the DFT code's correction for the incomplete basis and the self-energy's off-diagonal terms, without phonons or spin–orbit coupling, but for the values that name the coupling", "program": "The DFT code, with the basis correction and the off-diagonal terms from", "known_error": "In our tests on 8 compounds of Zn, G₀W₀ from r²SCAN with the basis correction and the self-energy's diagonal alone missed 4 measured band gaps by 0.3 eV on average (by 11% in the median) and by 0.6 at worst, and was too wide in 3 and too narrow in 1. It lay from 0.13 eV below to 1.20 eV above the 4 measured optical gaps, which excitons can lower, and differed from them by 18% in the median. Spin–orbit coupling was included in those tests. This record also has the off-diagonal terms, which usually narrow the gaps of Zn's oxides. With them and with spin–orbit coupling, in 3 compounds of Zn, G₀W₀ from r²SCAN missed 3 measured band gaps by 0.2 eV on average (by 9% in the median) and by 0.3 at worst, and was too wide in 2 and too narrow in 1."}, "notes": ["For the gap with spin–orbit coupling, each band edge is moved as the coupling moves it in r²SCAN.", "Excitons absorb light below this gap: by some tens of meV in a covalent semiconductor, by up to several tenths of an eV in an oxide, and by 1 to 4 eV where molecular ions or separate groups, such as NO₂⁻ or VO₄³⁻, hold them.", "Coordinates of k are in the reciprocal axes of the conventional cell."], "values": {"band_gap_eV": 5.91, "gap_type": "indirect, but nearly direct", "valence_top_at": "near k = (−0.17, 0.4, 0.17)", "conduction_bottom_at": "zone-boundary point k = (0, 0, 0.5)", "least_direct_gap_eV": 5.97, "least_direct_gap_at": "zone-boundary point k = (0, 0.5, 0)", "numerical_error_eV": 0.25, "quasiparticle_weight_at_valence_top": 0.76, "quasiparticle_weight_at_conduction_bottom": 0.79, "gap_between_the_same_states_in_r²SCAN_eV": 3.91, "gap_between_the_same_states_with_bare_exchange_eV": 14.8, "band_gap_with_spin_orbit_eV": 5.91, "least_direct_gap_with_spin_orbit_eV": 5.97}, "measured": ["Measured: optical gap 3.96 eV (roughly, as the cut-off of a 2 mm thickness, at an unstated temperature, by optical transmission, on a single crystal)."], "structure": {"cell": {"a": 6.955, "b": 8.341, "c": 9.695, "alpha": 96.59, "beta": 107.03, "gamma": 101.72}, "sites": [["Zn", "2i", 0.0321, 0.1144, 0.2875], ["Zn", "2i", 0.2537, 0.6951, 0.91], ["Zn", "2i", 0.4661, 0.3054, 0.512], ["Mo", "2i", 0.0224, 0.2962, 0.625], ["Mo", "2i", 0.3003, 0.3969, 0.1602], ["Mo", "2i", 0.4944, 0.0111, 0.2434], ["O", "2i", 0.0221, 0.123, 0.7143], ["O", "2i", 0.0486, 0.268, 0.143], ["O", "2i", 0.1424, 0.272, 0.4837], ["O", "2i", 0.1519, 0.4805, 0.753], ["O", "2i", 0.235, 0.7011, 0.4613], ["O", "2i", 0.2545, 0.5618, 0.0725], ["O", "2i", 0.2642, 0.8668, 0.7625], ["O", "2i", 0.3398, 0.9048, 0.07], ["O", "2i", 0.3506, 0.1374, 0.3179], ["O", "2i", 0.441, 0.2892, 0.0768], ["O", "2i", 0.4466, 0.4776, 0.3501], ["O", "2i", 0.4498, 0.1345, 0.6462]], "relaxed_in": "r²SCAN", "starting_structure": "a measured one from the Crystallography Open Database"}, "ground_state": {"method": "r²SCAN", "program": "dft", "energy_above_hull_meV_per_atom": 0, "band_gap_eV": 3.9, "magnetic_order": "none"}, "notes_on_the_results": {"notes": ["Other k-points, in another valley or along a flat band, lie so near an edge in energy that whether the gap is direct is too close to tell. Taken at face value, the valence band is 0.03 eV lower at the zone-boundary point k = (−0.5, 0.5, 0.5) than at a point near k = (−0.17, 0.4, 0.17), and the conduction band is 0.03 eV higher at the zone-boundary point k = (0, 0.5, 0) than at the zone-boundary point k = (0, 0, 0.5).", "On 12 k-points, with the screening and the empty bands cut off at 100 eV, G₀W₀'s gap is an unconverged 6.01 eV between the two states that form the edges with the basis correction, but before the bands mix. Extrapolating the mesh, from 6 and 12 points, changes that by −0.02 eV. The DFT code's own correction for the incomplete basis, taken from two further runs on that finer mesh, one without it and one with it and with the program's own choice of bands and screening cutoff, changes it by +0.03 eV. The self-energy's off-diagonal terms, which let the bands mix, are from one more run on that mesh, and change the gap by −0.11 eV. An edge lies between the mesh's points, where the correction is interpolated. The numerical error is about ±0.25 eV, mostly from the basis. The basis's share of that error isn't measured for this crystal, but is taken as 40% of the correction, and at least 0.25 eV. That of the mixing isn't estimated, and is left out.", "Where r²SCAN mixes Zn's filled 3d levels into the valence top, the off-diagonal terms can undo part of that and raise the top, though no second code has checked by how much.", "The weights Z, the gaps between the same states and any remark on the bands' order are for the states before they mix.", "The compact d levels of Zn converge very slowly with the basis in GW, so where they form a band edge, the gap rests on the DFT code's correction for that basis, and may be off by a few tenths of an eV. Its accuracy isn't established for Zn, where the error may be larger.", "Spin–orbit coupling changes r²SCAN's gap by under 0.02 eV.", "The quasiparticle equation is linearised, but for the off-diagonal terms' effect, which is the difference between its roots with and without them. The weights Z are from the runs without the basis correction.", "The DFT code gives the quasiparticle levels and their correction for the basis, and our own scripts extrapolate them in k-points and interpolate them onto a denser mesh of k-points."]}, "run_times": {"this_property": ["G₀W₀@r²SCAN quasiparticle energies with their ground state (36 atoms, 6 k-points, 1,325 bands, 100 eV screening cutoff): 40 s on 16 vCPUs (AMD EPYC).", "G₀W₀@r²SCAN quasiparticle energies with their ground state (36 atoms, 12 k-points, 1,325 bands, 100 eV screening cutoff): 55 s on 60 vCPUs (Intel Xeon).", "r²SCAN single point with band energies, 2 runs (36 atoms, 24 k-points): 9 s (bands at 7 k-points) and 9 s (bands at 3 k-points) on 16 vCPUs (AMD EPYC).", "G₀W₀@r²SCAN quasiparticle energies without the basis correction, with their ground state (36 atoms, 12 k-points, 1,325 bands, 100 eV screening cutoff): 17 min on 4 vCPUs (Intel Xeon).", "G₀W₀@r²SCAN quasiparticle energies with the basis correction, with their ground state (36 atoms, 12 k-points, 862 bands, 101 eV screening cutoff): 19 min on 4 vCPUs (Intel Xeon).", "G₀W₀@r²SCAN quasiparticle energies with the basis correction and off-diagonal terms, with their ground state (36 atoms, 12 k-points, 862 bands, 101 eV screening cutoff): 6.8 min on 4 vCPUs (Intel Xeon).", "r²SCAN+SOC single point with band energies (36 atoms, 24 k-points, with a search for the band edges over many further k-points): 50 s on 16 vCPUs (AMD EPYC).", "Together these used 4.2 vCPU-hours."]}}